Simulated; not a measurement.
{"material": "P4₂/mnm RuO₂(100) on Pm-3m ThTe(110)", "family": "joints between two conductors", "design": {"substrate": "ThTe", "film": "RuO2", "fit": 1}, "method": "Our DFT code. r²SCAN+rVV10 with PAW at 480 eV and a dipole correction, on two stoichiometric slabs that meet at one interface, in vacuum. Each slab is about 12 Å thick. The learned potential PET-MAD, with D3, thins the strained film, relaxes each slab's far face, and searches the placings of a few stored endings. It moves a magnetic metal, and some other magnets, only as a whole, and those thin as a usual metal does. For up to three pairs of endings, DFT then relaxes up to 6 Å on each side of the interface, with the rest of the film rigid, and the same atoms of each slab alone. The values are those of the pair with the highest work of separation less the cost of its two cuts, which is the potential's less what the bare slabs gain in DFT. The crystals were relaxed once beforehand in VASP's r²SCAN+rVV10, and PET-MAD ranked their faces.", "check_against_measurements": {"summary": "The works were compared with published values for 30 pairs. The 6 pairs of solid elements, whose values rest on estimated surface energies, were 0.27 J/m² off (root mean square), but the 24 of a metal on a carbide, nitride or boride, mostly measured as liquid drops and then raised by 28% (the median by which the solid metals' calculated surface energies exceed their liquids' measured surface tensions), were 1.3 J/m² too high on average, and their differences hardly beat predicting none (1.15 against 1.26 J/m²). The work functions of 41 faces, nearly all of elements, were 0.31 eV off, and 0.11 eV too low on average. Works between other compounds, and the distance, are unchecked. About a fifth of the library was added after this comparison: most of its magnets, ordered alloys and semimetals, every crystal of over 24 atoms, and those with Pr, Nd or a noble gas.", "properties": {"work of separation": {"bar": "missed, with an error in a change of 1.18 J/m², against a bar of 0.45 and 1.44 for predicting no change", "least_change_taken_as_resolved": "1.45 J/m²"}, "contact potential": {"bar": "missed, with an error in a change of 0.41 eV, against a bar of 0.30 and 0.82 for predicting no change", "least_change_taken_as_resolved": "0.45 eV"}}}, "no_result": "In the learned potential PET-MAD the two crystals' atoms mix at once, so the search found no abrupt interface."}